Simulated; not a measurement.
{"formula": "VCl2", "space_group": "P-3m1", "property": "dielectric response", "method": {"name": "r²SCAN+U+rVV10 (U = 1 eV on V) finite displacements for the vibrations and the Born charges, by forces and Berry phases, and HSE06 perturbation theory for the electronic permittivity, at 0 K, in its magnetic order and averaged over that order's domains", "program": "dft", "known_error": "In our tests of this method on magnetic insulators in which HSE06 gave a value, most of them with a U, the electronic permittivity was typically 5% from the measured one (12 crystals, whose mean errors reached 10%), and the static one typically 7% (15, many measured at room temperature, whose mean errors reached 21%), but no tested crystal was made of layers or chains."}, "notes": ["Perturbation theory here doesn't take r²SCAN with spin, so the electronic permittivity is HSE06's, on the same structure.", "The indices and the reflectance, at normal incidence, hold well below the gap and above the vibrations, and the polarisability is by Clausius and Mossotti's relation. A single permittivity is a mean over directions, and the single index and the reflectance follow from the mean electronic permittivity. The principal indices are listed lowest first, and the birefringence is their spread.", "Tensors have x along a and y in the plane of a and b, and a Born tensor is that of the atom at its site's listed position, with a row for each direction of the field.", "The listed frequencies are harmonic, at Γ and transverse, with each degenerate set given once. Stability away from Γ wasn't calculated.", "The remaining notes are on the crystal's structure and ground state.", "In our tests on five chlorides and bromides, the gap in r²SCAN with a U was up to 1.5 eV too narrow.", "r²SCAN+U+rVV10 can choose the wrong magnetic order, or give one to a crystal that really has none."], "caution": "The crystal's structure or ground state is in some doubt; see the notes after the results.", "structure": {"cell": {"a": 3.585, "c": 5.802}, "sites": [["V", "1a", 0, 0, 0], ["Cl", "2d", "1/3", "2/3", 0.2395]], "relaxed_in": "r²SCAN+U+rVV10 (U = 1 eV on V)", "starting_structure": "a calculated one from the Materials Project"}, "values": {"static_permittivity": 4.37, "electronic_permittivity": 3.37, "ionic_permittivity": 1.0, "refractive_index": 1.84, "principal_refractive_indices": [1.705, 1.897, 1.897], "birefringence": 0.193, "reflectance_below_the_gap": 0.087, "electronic_polarisability_Å3_per_formula_unit": 6.8, "static_permittivity_tensor": [[4.95, 0, 0], [0, 4.95, 0], [0, 0, 3.21]], "electronic_permittivity_tensor": [[3.6, 0, 0], [0, 3.6, 0], [0, 0, 2.91]], "born_charges_e": [{"site": "V", "mean": 1.69, "tensor": [[1.99, 0, 0], [0, 1.99, 0], [0, 0, 1.07]]}, {"site": "Cl", "mean": -0.84, "tensor": [[-1.0, 0, 0], [0, -1.0, 0], [0, 0, -0.54]]}], "infrared_active_frequencies_cm-1": [275, 313], "permittivity_that_each_adds": [0.9, 0.1], "other_optical_frequencies_cm-1": [199, 252], "highest_polar_longitudinal_frequency_cm-1": 329}, "ground_state": {"method": "r²SCAN+U+rVV10", "program": "dft", "energy_above_hull_meV_per_atom": 0, "magnetic_order": "antiferromagnetic"}, "notes_on_the_results": {"notes": ["Of the 1.00 that the ions add to the mean permittivity, 0.90 comes from the vibration at 275 cm⁻¹ (kinetic energy 58% V and 42% Cl) and 0.10 from that at 313 cm⁻¹ (58% V and 42% Cl). The polar vibrations' mean frequency, weighted by what each adds and taken over inverse squares, is 278 cm⁻¹.", "The lowest optical vibration's kinetic energy is 100% Cl, and the highest one's 58% V and 42% Cl.", "The structure's symmetry forbids piezoelectricity.", "For comparison, the crystal was relaxed again and calculated wholly in PBEsol, with a U of 2.4 eV on V, without dispersion forces. Its volume there is 7.7% larger. Its gap on the k-mesh is then 2.99 eV. That gives a mean electronic permittivity of 3.40 and a static one of 4.24, with the lowest vibration at 195 cm⁻¹. That relaxation, and any run in PBEsol with phonons or Berry phases, count in this record's times, but not in its values.", "The remaining notes are on the crystal's structure and ground state.", "A non-collinear magnetic order, of which none was calculated, is likely to be lower.", "In its magnetic order, a distortion strains the crystal by up to 0.7% and shifts atoms by up to 0.03 Å, which is averaged out in the structure that is given."]}, "run_times": {"this_property": ["r²SCAN+U+rVV10 finite-difference Γ-point phonons with their ground state (12 atoms, 32 k-points, spin-polarised): 67 s on 16 vCPUs (AMD EPYC).", "r²SCAN+U+rVV10 single point with Berry-phase polarisation, 10 runs (12 atoms, 4×4×4 k-mesh, spin-polarised): 8 to 15 s each on 16 vCPUs (AMD EPYC), summing to 2.1 min.", "HSE06 single point (12 atoms, 12 k-points, spin-polarised): 18 s on 16 vCPUs (AMD EPYC).", "HSE06 DFPT permittivity and Born charges with their ground state (12 atoms, 12 k-points, further k-points of its own for the field's response, spin-polarised): 4.2 min on 16 vCPUs (AMD EPYC).", "PBEsol+U single point (12 atoms, 32 k-points, spin-polarised): 9 s on 4 vCPUs (AMD EPYC).", "PBEsol+U relaxation (12 atoms, 32 k-points, spin-polarised, 9 steps): 27 s on 4 vCPUs (AMD EPYC).", "PBEsol+U relaxation, 2 runs (12 atoms, spin-polarised, 2 steps): 5 s (36 k-points) and 10 s (144 k-points) on 16 vCPUs (AMD EPYC).", "PBEsol+U single point with band energies, 3 runs (12 atoms, 144 k-points, spin-polarised): from 12 s (bands at 40 k-points) to 16 s (bands at 41 k-points) on 16 vCPUs (AMD EPYC), summing to 44 s.", "PBEsol+U DFPT Γ-point phonons, permittivity and Born charges with their ground state (12 atoms, 50 k-points, further k-points of its own for the field's response, spin-polarised): 45 s on 16 vCPUs (AMD EPYC).", "Together these used 2.6 vCPU-hours."]}}